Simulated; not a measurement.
{"formula": "LaAgOS", "space_group": "Pcca", "property": "band gap", "method": {"name": "HSE06, without phonons or spin–orbit coupling, but for the values that name the coupling", "program": "dft", "known_error": "In our tests on 80 compounds of Cu or Ag, HSE06 missed the measured gap by 0.35 eV on average, and was usually too narrow."}, "notes": ["HSE06's band edges were sought on its k-mesh, at points where the ground state's bands lie at or near their edges, and where its own levels pointed to a narrower gap. So a place that symmetry doesn't fix is usually taken from those bands, and is only rough.", "Coordinates of k are in the reciprocal axes of the conventional cell."], "values": {"band_gap_eV": 3.38, "gap_type": "indirect", "valence_top_at": "zone-boundary point k = (0, 0.5, 0)", "conduction_bottom_at": "near k = (0.25, 0, 0)", "least_direct_gap_eV": 3.44, "least_direct_gap_at": "zone-boundary point k = (0, 0.5, 0)", "band_gap_with_spin_orbit_eV": 3.37}, "structure": {"cell": {"a": 5.706, "b": 9.423, "c": 5.753}, "sites": [["Ag", "4d", 0.25, 0, 0.141], ["La", "4c", 0, 0.3684, 0.25], ["O", "4e", 0.25, 0.5, 0.0009], ["S", "4c", 0, 0.7978, 0.25]], "relaxed_in": "r²SCAN", "starting_structure": "a calculated one from the Open Quantum Materials Database"}, "ground_state": {"method": "r²SCAN", "program": "dft", "energy_above_hull_meV_per_atom": 0, "band_gap_eV": 2.74, "magnetic_order": "none"}, "notes_on_the_results": {"notes": ["The gap with spin–orbit coupling is HSE06's, less the 0.01 eV that the coupling takes from the gap in r²SCAN on this structure.", "The remaining notes are on the crystal's structure and ground state.", "The crystal's relaxation began in space group P2_1 with 16 atoms in the primitive cell, and ended within 0.03 Å of the higher symmetry of space group Pcca."]}, "run_times": {"this_property": ["HSE06 single point with band energies (16 atoms, 32 k-points, bands at 5 k-points): 32 s on 16 vCPUs (AMD EPYC).", "r²SCAN+SOC single point with band energies (16 atoms, 36 k-points, with a search for the band edges over many further k-points): 22 s on 16 vCPUs (AMD EPYC).", "Together these used 14 vCPU-minutes.", "Of these, the runs added for a study of the band edges with spin–orbit coupling (methods run: r²SCAN+SOC) used 5.9 vCPU-minutes.", "A calculation may also rest on runs that weren't added for it."]}}